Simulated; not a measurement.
{"formula": "Ba6Au5", "space_group": "Immm", "property": "optical response and colour of a metal", "method": {"name": "r²SCAN", "program": "dft", "known_error": "In our tests on 21 metals, its reflectance near 633 nm missed the measured one by 4 percentage points in the median, but by 19 to 28 in copper, TiN and AuAl₂, and in an earlier test by 38 in VN."}, "notes": ["The spectrum is that of independent particles, without local fields or spin–orbit coupling. The free electrons' damping isn't calculated, but taken as 0.1 eV. The transitions between bands are smeared by 0.1 eV, and their lifetimes, which would smooth peaks and dips, are left out.", "A reflectance is a flat surface's at normal incidence, and the colour is that of its mirror reflection in daylight. They and ε are means over polarisations. The film is free-standing and has that mean ε, and the sunlight is AM1.5G. The sphere is far smaller than the wavelength, and a value for a range is a mean over photon energy. The dip is the lowest clear local minimum from 390 to 750 nm, and its place is only rough.", "r²SCAN puts the filled d bands of Au too high, so any transitions from them begin too low, in a true metal by some tenths of an eV.", "The lowest plasmon is taken as the first energy at which ε₁ rises through zero with an ε₂ under 2, or under 5 if that zero is sharp. The strongest peak of energy loss can lie far higher. Over 8 eV ε₁ often grazes zero, so the plasmon can be many eV wide, and another zero could have counted. Its energy hasn't been tested against measurement."], "values": {"unscreened_plasma_energy_of_free_electrons_eV": 3.21, "least_unscreened_plasma_energy_over_polarisations_eV": 2.9, "polarisation_of_plasmon_and_onset": "along b", "lowest_plasmon_eV": 8.81, "interband_onset_eV": null, "reflectance_percent": {"450 nm": 26, "550 nm": 37, "633 nm": 45, "650 nm": 48}, "permittivity_at_633_nm": {"ε1": -2.5, "ε2": 5.5}, "dip_in_reflectance": {"wavelength_nm": 390, "reflectance_percent": 14}, "interband_ε2": {"0.5 eV": 49, "0.75 eV": 28, "1 eV": 22, "1.25 eV": 12, "1.5 eV": 9.3, "2 eV": 5.3, "3 eV": 2.8, "5 eV": 5.4}, "plasmonic_quality_−ε1/ε2_at_633_nm": 0.47, "colour_CIELAB": {"L*": 69, "a*": -2, "b*": 14, "C*": 14}, "sunlight_absorbed_by_an_opaque_piece_percent": 45, "daylight_through_a_10_nm_film_percent": 56, "width_of_hyperbolic_range_eV": 0.0, "absorption_of_a_small_sphere_in_water_um2_per_um3": {"400 to 700 nm": 38, "700 to 1350 nm": 11}, "mean_interband_ε2_from_800_to_2500_nm": 21}, "structure": {"cell": {"a": 5.641, "b": 7.975, "c": 16.92}, "sites": [["Ba", "4g", 0, 0.2426, 0], ["Ba", "8l", 0, 0.2535, 0.3305], ["Au", "2b", 0, 0.5, 0.5], ["Au", "4i", 0, 0, 0.167], ["Au", "4j", 0.5, 0, 0.3378]], "relaxed_in": "r²SCAN", "starting_structure": "a calculated one from the Alexandria database"}, "ground_state": {"method": "r²SCAN", "program": "dft", "energy_above_hull_meV_per_atom": 21, "magnetic_order": "none"}, "notes_on_the_results": {"notes": ["The free electrons' plasma energy is 3.21 eV (3.3 along a, 3.4 along b and 2.9 along c). The plasmon is given for light polarised along b, where the crystal conducts best. That polarisation's ε₁ first rises through zero at 2.71 eV, but with an ε₂ of 3.5 that is too damped to count as a plasmon. With such a loss a zero counts only if its width is under a fifth of its energy, and this one's width is 0.95 eV. The lowest zero that is sharp, or has little loss, is the plasmon at 8.81 eV.", "Up to 8 eV, the mean ε₂ of the transitions between bands has a local peak of 7.5 at 3.8 eV. For light polarised along b, the ε₂ of the transitions between bands is already over 1 at 0.3 eV, the lowest energy that is looked at, so no onset is given. A clear window, in which it stays under 1 just above the plasmon, is looked for only where the plasmon lies under 5 eV.", "At 633 nm, depending on the polarisation, it reflects 48% along a, 43% along b and 45% along c, a contrast of 5 points.", "Between 0.5 and 5 eV, a small sphere of it in water absorbs with its most prominent peak at 2.60 eV, where its cross-section for each volume is 52 μm² per μm³ and ε is −1.8 + 4.3i for the polarisation that absorbs most. By 5 eV that cross-section has risen further, to 81. The sphere's plasmon needs ε₁ near −3.5 and a small ε₂.", "From 6.18 eV to 6.38 eV, ε₁ is negative for one polarisation and positive for another, and that is the widest of several such stretches. But to count as hyperbolic it has to be larger in size than ε₂ in both, and no such range is 0.05 eV wide. Within that stretch it comes nearest at 6.32 eV, where ε is −0.09 + 3.2i along a, −0.22 + 3.1i along b and 0.24 + 3.3i along c."]}, "run_times": {"this_property": ["r²SCAN single point with independent-particle optics (11 atoms, 160 k-points, 80-point k-mesh for the optics, 211 bands, k·p interpolation between the k-points): 2.5 min on 4 vCPUs (AMD EPYC)."]}}